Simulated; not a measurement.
{"formula": "SrAu2In2", "space_group": "I4/mmm", "property": "Mössbauer parameters", "of": {"nucleus": "197Au"}, "method": {"name": "r²SCAN", "program": "dft", "known_error": "Those of linear gold(I) were 11 to 38% too small, and those of square-planar gold(III) up to 1.9 mm/s off, most of all where the measured one is near zero."}, "notes": ["Spin–orbit coupling is left out, which can move the gradients at and beside Au and In. In our tests it moved some heavy elements' by next to nothing, and Bi's in Bi₂Se₃ by over half.", "The line was fitted to shifts from −1.47 to +2.45 mm/s, so one outside that range may be further off."], "values": {"sites": {"Au": {"isomer_shift_mm_per_s": null, "quadrupole_splitting_mm_per_s": -1.2, "Vzz_1e21_V_per_m2": -11.3, "asymmetry": 0, "Vzz_axis": "along c (towards a neighbouring Au)"}}}, "structure": {"cell": {"a": 4.511, "c": 12.216}, "sites": [["Sr", "2a", 0, 0, 0], ["Au", "4e", 0, 0, 0.388], ["In", "4d", 0, 0.5, 0.25]], "relaxed_in": "r²SCAN", "starting_structure": "a calculated one from the Open Quantum Materials Database"}, "ground_state": {"method": "r²SCAN", "program": "dft", "energy_above_hull_meV_per_atom": 16, "magnetic_order": "none"}, "notes_on_the_results": {"notes": ["The parameters are for atoms at rest. Velocities are for the γ ray of 77.3 keV. The splitting has the sign of eQVzz, for the ground level's tabulated quadrupole moment Q of +547 mb (Stone, IAEA, INDC(NDS)-0833, 2021).", "At Au the isomer shift comes out as +4.11 mm/s.", "By Löwdin's projections in the DFT code, Au's d orbitals hold 9.65 electrons, and dxy + dx²−y² − (dxz + dyz)/2 − dz² is −0.01, with z along the axis of Vzz. These counts move charge from anions to cations, so they compare only between sites with like neighbours, and to about 0.03 electron. A positive imbalance makes Vzz more positive, but uneven p orbitals, which aren't counted, often outweigh it.", "The isomer shift is against a source in Pt, from the density at the nucleus by a straight line that is fitted to the measured shifts of 12 sites. It misses those by nearly a fifth of their range, so the shift isn't given as a value.", "The remaining notes are on the crystal's structure and ground state.", "The crystal lies 16 meV per atom above another structure of this formula, a measured one (COD 4308152) in space group Pnma."]}, "run_times": {"this_property": ["r²SCAN single point with electric field gradients (5 atoms, 3,200 k-points): 29 s on 4 vCPUs (Intel Xeon).", "r²SCAN single point with electric field gradients on a coarser k-mesh as a check (5 atoms, 1,600 k-points): 26 s on 4 vCPUs (Intel Xeon).", "r²SCAN single point (5 atoms, 800 k-points): 10 s on 4 vCPUs (AMD EPYC).", "Together these used 4.3 vCPU-minutes."]}}